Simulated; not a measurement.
{"formula": "Ca3Ni4Cu2", "space_group": "C2/m", "property": "orbital make-up of the electronic states", "method": {"name": "r²SCAN, with Löwdin's projections of the states", "program": "our DFT code", "known_error": "In our tests on 61 crystals, our DFT code and VASP agreed within 0.05 eV on a centre and 1 point on a share nine times in ten, but another choice of orbitals often changes a share by 10 to 60% of itself, and typically moves a centre by 0.1 eV, or by 0.3 for an early metal's d and 0.7 for a metal's p."}, "notes": ["Our DFT code projects the states on free atoms' orbitals, made orthogonal by Löwdin's method, and our own script averages over energy, so counts and shares are approximate.", "A shell's centre is the mean energy of the middle 80% of its filled states, over all its element's atoms, and its marks are the means around their 10% and 90% points. Its count includes its share of the bonds, so a formally empty shell has one too.", "Energies are from the Fermi level, and states are counted down to −12 eV. A shell may have gaps between its marks, so its centre is a mean and needn't be a level. Weight in a distant band can pull a mark far out, and the centre too.", "Densities of states are of both spins, and are converged to about 5%, except beside narrow peaks and in dips. Those at the Fermi level are averaged over about 0.1 eV, so beside a steep edge they take in its tail.", "The rest of the states lies in shells that aren't named, such as most elements' outer s, or in no orbital, as between the atoms. Most metals' empty p shells aren't projected on, so their neighbours' counts and shares take in part of that weight.", "The empty d shell of Ca is projected on for the shares, and not for the counts.", "The d shell of Ca is wide enough to take in part of the neighbours' states, so its weight at the Fermi level can be too high."], "structure": {"cell": {"a": 9.946, "b": 4.09, "c": 7.953, "beta": 102.63}, "sites": [["Ca", "2a", 0, 0, 0], ["Ca", "4i", 0.3753, 0, 0.624], ["Ni", "4i", 0.0851, 0, 0.6331], ["Ni", "4i", 0.2469, 0, 0.9182], ["Cu", "4i", 0.3224, 0, 0.2278]], "relaxed_in": "r²SCAN", "starting_structure": "a calculated one from the Alexandria database"}, "values": {"filled_shells": {"Ni 3d": {"electrons_per_atom": 9.1, "centre_eV": -1.54, "lower_mark_eV": -3.0, "upper_mark_eV": -0.6}, "Cu 3d": {"electrons_per_atom": 9.8, "centre_eV": -3.06, "lower_mark_eV": -3.8, "upper_mark_eV": -1.6}}, "states_at_the_fermi_level_per_eV_per_atom": 0.5, "mean_states_per_eV_per_atom_in_ranges_from_the_fermi_level": {"−1.5 to 0 eV": 1.67, "−0.3 to 0 eV": 0.56, "0 to 0.3 eV": 0.44, "0 to 1.5 eV": 0.52}, "shares_at_the_fermi_level_percent": {"Ni 3d": 54, "Ca 3d": 11, "Cu 3d": 6, "the rest": 30}, "states_at_the_fermi_level_per_eV_per_atom_of_its_element": {"Ca 3d": 0.17, "Ni 3d": 0.61, "Cu 3d": 0.13}}, "ground_state": {"method": "r²SCAN", "program": "our DFT code", "energy_above_hull_meV_per_atom": 14, "magnetic_order": "none"}, "notes_on_the_results": {"notes": ["Within 1.5 eV of the Fermi level the density of states, per eV and atom and averaged over about 0.1 eV, is highest (2.85) at −1.45 eV. It stays above half of that from −2.38 to −0.73 eV, which reaches beyond those 1.5 eV. Within 1.5 eV of the Fermi level it is lowest (0.43) at +0.20 eV."]}, "run_times": {"this_property": ["Our DFT code, r²SCAN single point with density of states, 2 runs (9 atoms, 500 k-points, 2,601-point k-mesh for the density of states): 48 to 55 s each on 16 vCPUs (AMD EPYC).", "Of these, the runs added for the analysis of the shells (methods run: r²SCAN) used 15 vCPU-minutes.", "Of these, the runs added for the analysis of the Fermi level (methods run: r²SCAN) used 13 vCPU-minutes.", "A calculation may also rest on runs that weren't added for it."]}}